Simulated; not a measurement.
{"formula": "CaAg9Sn2", "space_group": "R-3m", "property": "Mössbauer parameters", "of": {"nucleus": "119Sn"}, "method": {"name": "r²SCAN", "program": "dft", "known_error": "In our tests its isomer shifts missed 27 measured ones by 0.12 mm/s on average, and its splittings were typically a quarter off, and too large for tin(II)."}, "notes": ["The parameters are for atoms at rest. Velocities are for the γ ray of 23.87 keV. The splitting has the sign of eQVzz, for the excited level's tabulated quadrupole moment Q of −132 mb (Stone, IAEA, INDC(NDS)-0833, 2021).", "The isomer shift is against CaSnO₃ or SnO₂, from the density at the nucleus by a straight line that is fitted to the measured shifts of 27 sites. How well it ranks similar crystals hasn't been tested.", "Spin–orbit coupling is left out, which can move the gradients at and beside Sn. In our tests it moved some heavy elements' by next to nothing, and Bi's in Bi₂Se₃ by over half.", "The remaining notes are on the crystal's structure and ground state.", "r²SCAN puts grey tin, the reference for Sn, about 0.1 eV per atom too far below white tin, the metal (against the real difference in Mehl et al., arXiv:2010.07168). So a metal's formation energy can be about 0.1 eV too high for each Sn atom, as our fit to measured intermetallics also finds, with a wide scatter. That changes its energy above the hull only where elemental Sn is a competing phase."], "structure": {"cell": {"a": 5.587, "c": 27.19}, "sites": [["Ca", "3a", 0, 0, 0], ["Ag", "3b", 0, 0, 0.5], ["Ag", "6c", 0, 0, 0.334], ["Ag", "18h", 0.1646, 0.8354, 0.2486], ["Sn", "6c", 0, 0, 0.1439]], "relaxed_in": "r²SCAN", "starting_structure": "a calculated one from the Alexandria database"}, "values": {"sites": {"Sn": {"isomer_shift_mm_per_s": 2.65, "quadrupole_splitting_mm_per_s": 0.32, "Vzz_1e21_V_per_m2": -3.86, "asymmetry": 0, "Vzz_axis": "along c"}}}, "ground_state": {"method": "r²SCAN", "program": "dft", "energy_above_hull_meV_per_atom": 107, "magnetic_order": "none"}, "notes_on_the_results": {"notes": ["At Sn, a coarser mesh of k-points changes the quadrupole splitting by 0.02 mm/s.", "By Löwdin's projections, Sn's valence shell holds 1.77 s and 2.87 p electrons, of which the p orbital along the axis of Vzz holds 1.04 electrons, and the two across it 0.92 each on average. These counts move charge from anions to cations, so they compare only between sites with like neighbours, and to about 0.03 electron. In our tests an imbalance of under 0.2 electron followed the gradient poorly. In a few test crystals an s electron was worth about +3.6 mm/s of shift, and a p electron −0.4."]}, "run_times": {"this_property": ["r²SCAN single point with electric field gradients (12 atoms, 864 k-points): 8 s on 16 vCPUs (AMD EPYC).", "r²SCAN single point with electric field gradients (12 atoms, 392 k-points): 38 s on 4 vCPUs (Intel Xeon).", "r²SCAN single point (12 atoms, 392 k-points): 54 s on 4 vCPUs (Intel Xeon).", "Together these used 8.3 vCPU-minutes."]}}